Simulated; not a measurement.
{"formula": "HgZn(SeCN)4", "space_group": "I-4", "property": "band gap", "method": {"name": "HSE06, without phonons or spin–orbit coupling, but for the values that name the coupling", "program": "dft", "known_error": "In our tests on 150 semiconductors to which it gave 1 to 4 eV, HSE06 missed the measured gap by 0.3 eV on average, and was up to about 1 eV too narrow in ionic ones."}, "notes": ["HSE06's band edges were sought on its k-mesh, at points where the ground state's bands lie at or near their edges, and where its own levels pointed to a narrower gap. So a place that symmetry doesn't fix is usually taken from those bands, and is only rough.", "The change that spin–orbit coupling makes to the gap is from HSE06 made self-consistent with it.", "Coordinates of k are in the reciprocal axes of the conventional cell."], "structure": {"cell": {"a": 11.3, "c": 4.882}, "sites": [["Hg", "2a", 0, 0, 0], ["Zn", "2c", 0, 0.5, 0.25], ["C", "8g", 0.0693, 0.2839, 0.8912], ["N", "8g", 0.0414, 0.3653, 0.0213], ["Se", "8g", 0.1152, 0.1601, 0.6865]], "relaxed_in": "r²SCAN", "starting_structure": "a measured one from the Crystallography Open Database"}, "values": {"band_gap_eV": 3.3, "gap_type": "indirect", "valence_top_at": "zone-boundary point k = (0.5, 0, 0.5)", "conduction_bottom_at": "Γ", "least_direct_gap_eV": 3.65, "least_direct_gap_at": "near k = (0, 0, 0.27)", "band_gap_with_spin_orbit_eV": 3.28, "least_direct_gap_with_spin_orbit_eV": 3.63}, "ground_state": {"method": "r²SCAN", "program": "dft", "energy_above_hull_meV_per_atom": 345, "band_gap_eV": 2.63, "band_gap_with_spin_orbit_eV": 2.61, "magnetic_order": "none"}, "run_times": {"this_property": ["HSE06 single point with band energies, 2 runs (14 atoms): 16 s (24 k-points, bands at 1 k-point) and 37 s (45 k-points, bands at 5 k-points) on 16 vCPUs (AMD EPYC).", "HSE06+SOC single point with band energies (14 atoms, 24 k-points, bands at 1 k-point): 90 s on 32 vCPUs (AMD EPYC).", "Together these used 62 vCPU-minutes."]}}